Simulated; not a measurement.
{"formula": "KClO3", "space_group": "Pnma", "property": "refractive index and optical absorption", "method": {"name": "r²SCAN by independent particles, moved to HSE06's gap, without excitons, local fields, phonons or spin–orbit coupling", "program": "dft", "known_error": "In our tests on 54 crystals with direct gaps over 1.2 eV, it missed the refractive index measured below the gap by 3% on average, while Abbe numbers were about a quarter too high, and absorption near the edge was often only half the measured."}, "notes": ["Local fields, which are strong in a molecule or a molecular ion, would lower the index most along its bonds, and can halve the birefringence.", "The onsets share the error of HSE06's gap. In our tests on 19 crystals other than halides to which it gave over 6 eV, HSE06 missed the measured gap, mostly an edge of absorption, by 0.65 eV on average, and was usually too narrow.", "Coordinates of k are in the reciprocal axes of the conventional cell.", "The remaining notes are on the crystal's structure and ground state.", "The gap in r²SCAN is typically 20 to 30% too narrow, by our tests."], "structure": {"cell": {"a": 13.143, "b": 5.571, "c": 4.654}, "sites": [["K", "4c", 0.1447, 0.25, 0.0177], ["Cl", "4c", 0.4129, 0.25, 0.9738], ["O", "4c", 0.4409, 0.25, 0.6631], ["O", "8d", 0.1527, 0.5351, 0.5212]], "relaxed_in": "r²SCAN", "starting_structure": "a calculated one from the Materials Project"}, "values": {"refractive_index_at_long_wavelengths": 1.57, "electronic_permittivity": 2.47, "refractive_index_at_589_nm": 1.59, "refractive_index_at_589_nm_by_polarisation": {"along a": 1.53, "along b": 1.64, "along c": 1.58}, "birefringence_at_long_wavelengths": 0.104, "birefringence_at_589_nm": 0.109, "abbe_number": 58, "onset_of_direct_absorption_at_1_per_μm_eV": 7.34, "onset_above_band_gap_eV": 0.01, "onset_of_direct_absorption_at_10_per_μm_eV": 7.37, "direct_absorption_at_589_nm_per_μm": 0, "efficiency_of_an_ideal_solar_cell_0.5_μm_thick_by_direct_absorption_percent": 0.0}, "measured": ["Measured on KClO3 (monoclinic, P21/m): refractive index 1.409 (at 589 nm, lower of two listed indices).", "Measured on KClO3 (P21/m): size of the birefringence 0.115 (at 589 nm)."], "ground_state": {"method": "r²SCAN", "program": "dft", "energy_above_hull_meV_per_atom": 105, "magnetic_order": "none"}, "notes_on_the_results": {"notes": ["Every transition is moved up by 1.24 eV, which makes the least direct gap 7.34 eV, as in HSE06. That is also its band gap, to within 0.02 eV.", "The transition across r²SCAN's least direct gap, at a point near k = (0.05, 0.34, 0.46), is weak: its Kane energy 2|p|²/m is 0.75 eV, as a mean over polarisations (0.58 along a, 0.81 along b and 0.86 along c). Several states lie at each end, and the Kane energy is summed over those at one end. The first transition at that point whose mean Kane energy is 1 eV or more lies 0.31 eV higher. But absorption is strong just above that gap, so the transition across the least direct gap doesn't describe the edge.", "Up to 14 eV, the mean ε₂, smoothed by 0.1 eV, has peaks of 2.8 at 7.8 eV and 3.2 at 10.3 eV."]}, "run_times": {"this_property": ["HSE06 single point with band energies (20 atoms, 18 k-points, bands at 11 k-points): 19 s on 16 vCPUs (AMD EPYC).", "r²SCAN single point with independent-particle optics (20 atoms, 60 k-points, 30-point k-mesh for the optics, 142 bands, k·p interpolation between the k-points): 63 s on 4 vCPUs (AMD EPYC).", "r²SCAN single point with independent-particle optics (20 atoms, 60 k-points, 1 k-point for the optics, 46 empty bands): 21 s on 4 vCPUs (AMD EPYC).", "Together these used 11 vCPU-minutes."]}}